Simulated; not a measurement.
{"series": "on α-cristobalite SiO₂(101) with 4.9 single silanols per nm²: first Si(nPr)(OMe)₃ binds at O–H and loses OMe as MeOH; and in this step H₂O replaces the grafted group's OMe with OH, releasing MeOH, with or without a helper, whose own adsorption counts in energies from the gas", "what_changes": "the helping molecule", "about": "These values are gathered from the members' own records, and the series may have further members that aren't given here. A pair of members is compared in the methods that have both. The methods disagree on it if two put it in opposite orders, each by more than any stated margin, and it's otherwise too close to tell if one is within that margin. Signs are counted likewise. A percentage is null where the mean size is within the margin. Agreement between methods doesn't show that they're right.", "quantities": [{"quantity": "the barrier from the lowest earlier minimum on the surface to the saddle, in eV", "methods_and_checks": ["Plane-wave PAW DFT on slabs in the DFT code, with no zero-point terms. A learned potential proposed the structures, r²SCAN+rVV10 converged them, and any other method is a single point on those. This sort of step missed our check against measurements. Against 4 measured apparent activation energies, of silanes with silica's OH and of water with Al–CH₃, with zero-point terms added, r²SCAN+rVV10 was off by 0.27 eV on average (31% of their mean size), and too low in 2. On the same structures the error was 0.26 eV (30%) in HSE06-D3(BJ), 0.28 eV (33%) in rev-vdW-DF2, 0.48 eV (56%) in RPBE. Of 5 differences over 0.3 eV between those cases, r²SCAN+rVV10 had the right sign in 3, and was off by 0.45 eV (55%) on average. One reference was measured in supercritical CO₂, and one is our slope through two measured rates. No barrier of a metal precursor, or on a nitride, was checked. As a rough test of energies, one molecule's ligand exchanges in r²SCAN+rVV10 released this share of a whole cycle's measured heat, which includes the film's condensation: 72% for Al₂O₃. RPBE has no dispersion term, so can put a state that dispersion binds, as it does a large adsorbed molecule, far too high. The methods' agreement is therefore also counted without it. A value “on a cluster” is a hybrid's on the slab, corrected to the named method on a cluster that is cut from it, and so isn't independent of that hybrid's."], "members": [{"member": "none", "note": "Its own record lists a doubt.", "r²SCAN+rVV10": 1.3, "CCSD(T) on a cluster": 1.54, "HSE06-D3(BJ)": 1.46, "rev-vdW-DF2": 1.32, "RPBE": 1.59, "ωB97M-V": 1.49}, {"member": "one H₂O from the gas, which passes the proton on", "r²SCAN+rVV10": 1.29, "CCSD(T) on a cluster": 1.42, "HSE06-D3(BJ)": 1.46, "rev-vdW-DF2": 1.33, "RPBE": 1.58, "ωB97M-V": 1.35}], "agreement": {"margin": 0.03, "all methods but CCSD(T) on a cluster and RPBE": {"on_each_member's_sign": {"agree": 2, "disagree": 0}, "on_each_pair's_order": {"agree": 0, "disagree": 0, "too_close_to_tell": 1}}, "all methods": {"on_each_member's_sign": {"agree": 2, "disagree": 0}, "on_each_pair's_order": {"agree": 0, "disagree": 0, "too_close_to_tell": 1}}, "HSE06-D3(BJ) against r²SCAN+rVV10": {"on_each_member's_sign": {"agree": 2, "disagree": 0}, "on_each_pair's_order": {"agree": 0, "disagree": 0, "too_close_to_tell": 1}, "mean_difference": 0.165, "mean_absolute_difference_as_percent_of_the_mean_size": 12.7, "mean_absolute_difference_in_changes_between_members_as_percent_of_their_mean_size": null}, "rev-vdW-DF2 against r²SCAN+rVV10": {"on_each_member's_sign": {"agree": 2, "disagree": 0}, "on_each_pair's_order": {"agree": 0, "disagree": 0, "too_close_to_tell": 1}, "mean_difference": 0.03, "mean_absolute_difference_as_percent_of_the_mean_size": 2.3, "mean_absolute_difference_in_changes_between_members_as_percent_of_their_mean_size": null}, "ωB97M-V against r²SCAN+rVV10": {"on_each_member's_sign": {"agree": 2, "disagree": 0}, "on_each_pair's_order": {"agree": 0, "disagree": 0, "too_close_to_tell": 1}, "mean_difference": 0.125, "mean_absolute_difference_as_percent_of_the_mean_size": 9.7, "mean_absolute_difference_in_changes_between_members_as_percent_of_their_mean_size": null}, "CCSD(T) on a cluster against r²SCAN+rVV10": {"on_each_member's_sign": {"agree": 2, "disagree": 0}, "on_each_pair's_order": {"agree": 0, "disagree": 0, "too_close_to_tell": 1}, "mean_difference": 0.185, "mean_absolute_difference_as_percent_of_the_mean_size": 14.3, "mean_absolute_difference_in_changes_between_members_as_percent_of_their_mean_size": null}, "RPBE against r²SCAN+rVV10": {"on_each_member's_sign": {"agree": 2, "disagree": 0}, "on_each_pair's_order": {"agree": 0, "disagree": 0, "too_close_to_tell": 1}, "mean_difference": 0.29, "mean_absolute_difference_as_percent_of_the_mean_size": 22.4, "mean_absolute_difference_in_changes_between_members_as_percent_of_their_mean_size": null}}}, {"quantity": "the largest rise on the whole way from the reactants to the products, any desorption included, in eV", "methods_and_checks": ["Plane-wave PAW DFT on slabs in the DFT code, with no zero-point terms. A learned potential proposed the structures, r²SCAN+rVV10 converged them, and any other method is a single point on those. This sort of step missed our check against measurements. Against 4 measured apparent activation energies, of silanes with silica's OH and of water with Al–CH₃, with zero-point terms added, r²SCAN+rVV10 was off by 0.27 eV on average (31% of their mean size), and too low in 2. On the same structures the error was 0.26 eV (30%) in HSE06-D3(BJ), 0.28 eV (33%) in rev-vdW-DF2, 0.48 eV (56%) in RPBE. Of 5 differences over 0.3 eV between those cases, r²SCAN+rVV10 had the right sign in 3, and was off by 0.45 eV (55%) on average. One reference was measured in supercritical CO₂, and one is our slope through two measured rates. No barrier of a metal precursor, or on a nitride, was checked. As a rough test of energies, one molecule's ligand exchanges in r²SCAN+rVV10 released this share of a whole cycle's measured heat, which includes the film's condensation: 72% for Al₂O₃. RPBE has no dispersion term, so can put a state that dispersion binds, as it does a large adsorbed molecule, far too high. The methods' agreement is therefore also counted without it. A value “on a cluster” is a hybrid's on the slab, corrected to the named method on a cluster that is cut from it, and so isn't independent of that hybrid's."], "members": [{"member": "none", "note": "Its own record lists a doubt.", "r²SCAN+rVV10": 1.3, "CCSD(T) on a cluster": 1.54, "HSE06-D3(BJ)": 1.46, "rev-vdW-DF2": 1.32, "RPBE": 1.59, "ωB97M-V": 1.49}, {"member": "one H₂O from the gas, which passes the proton on", "r²SCAN+rVV10": 1.29, "CCSD(T) on a cluster": 1.42, "HSE06-D3(BJ)": 1.46, "rev-vdW-DF2": 1.33, "RPBE": 1.58, "ωB97M-V": 1.35}], "agreement": {"margin": 0.03, "all methods but CCSD(T) on a cluster and RPBE": {"on_each_member's_sign": {"agree": 2, "disagree": 0}, "on_each_pair's_order": {"agree": 0, "disagree": 0, "too_close_to_tell": 1}}, "all methods": {"on_each_member's_sign": {"agree": 2, "disagree": 0}, "on_each_pair's_order": {"agree": 0, "disagree": 0, "too_close_to_tell": 1}}, "HSE06-D3(BJ) against r²SCAN+rVV10": {"on_each_member's_sign": {"agree": 2, "disagree": 0}, "on_each_pair's_order": {"agree": 0, "disagree": 0, "too_close_to_tell": 1}, "mean_difference": 0.165, "mean_absolute_difference_as_percent_of_the_mean_size": 12.7, "mean_absolute_difference_in_changes_between_members_as_percent_of_their_mean_size": null}, "rev-vdW-DF2 against r²SCAN+rVV10": {"on_each_member's_sign": {"agree": 2, "disagree": 0}, "on_each_pair's_order": {"agree": 0, "disagree": 0, "too_close_to_tell": 1}, "mean_difference": 0.03, "mean_absolute_difference_as_percent_of_the_mean_size": 2.3, "mean_absolute_difference_in_changes_between_members_as_percent_of_their_mean_size": null}, "ωB97M-V against r²SCAN+rVV10": {"on_each_member's_sign": {"agree": 2, "disagree": 0}, "on_each_pair's_order": {"agree": 0, "disagree": 0, "too_close_to_tell": 1}, "mean_difference": 0.125, "mean_absolute_difference_as_percent_of_the_mean_size": 9.7, "mean_absolute_difference_in_changes_between_members_as_percent_of_their_mean_size": null}, "CCSD(T) on a cluster against r²SCAN+rVV10": {"on_each_member's_sign": {"agree": 2, "disagree": 0}, "on_each_pair's_order": {"agree": 0, "disagree": 0, "too_close_to_tell": 1}, "mean_difference": 0.185, "mean_absolute_difference_as_percent_of_the_mean_size": 14.3, "mean_absolute_difference_in_changes_between_members_as_percent_of_their_mean_size": null}, "RPBE against r²SCAN+rVV10": {"on_each_member's_sign": {"agree": 2, "disagree": 0}, "on_each_pair's_order": {"agree": 0, "disagree": 0, "too_close_to_tell": 1}, "mean_difference": 0.29, "mean_absolute_difference_as_percent_of_the_mean_size": 22.4, "mean_absolute_difference_in_changes_between_members_as_percent_of_their_mean_size": null}}}, {"quantity": "the saddle's energy from the gas, in eV", "methods_and_checks": ["Plane-wave PAW DFT on slabs in the DFT code, with no zero-point terms. A learned potential proposed the structures, r²SCAN+rVV10 converged them, and any other method is a single point on those. This sort of step missed our check against measurements. Against 4 measured apparent activation energies, of silanes with silica's OH and of water with Al–CH₃, with zero-point terms added, r²SCAN+rVV10 was off by 0.27 eV on average (31% of their mean size), and too low in 2. On the same structures the error was 0.26 eV (30%) in HSE06-D3(BJ), 0.28 eV (33%) in rev-vdW-DF2, 0.48 eV (56%) in RPBE. Of 5 differences over 0.3 eV between those cases, r²SCAN+rVV10 had the right sign in 3, and was off by 0.45 eV (55%) on average. One reference was measured in supercritical CO₂, and one is our slope through two measured rates. No barrier of a metal precursor, or on a nitride, was checked. As a rough test of energies, one molecule's ligand exchanges in r²SCAN+rVV10 released this share of a whole cycle's measured heat, which includes the film's condensation: 72% for Al₂O₃. RPBE has no dispersion term, so can put a state that dispersion binds, as it does a large adsorbed molecule, far too high. The methods' agreement is therefore also counted without it. A value “on a cluster” is a hybrid's on the slab, corrected to the named method on a cluster that is cut from it, and so isn't independent of that hybrid's."], "members": [{"member": "none", "note": "Its own record lists a doubt.", "r²SCAN+rVV10": 0.55, "CCSD(T) on a cluster": 0.88, "HSE06-D3(BJ)": 0.75, "rev-vdW-DF2": 0.62, "RPBE": 1.26, "ωB97M-V": 0.83}, {"member": "one H₂O from the gas, which passes the proton on", "r²SCAN+rVV10": 0.05, "CCSD(T) on a cluster": 0.31, "HSE06-D3(BJ)": 0.27, "rev-vdW-DF2": 0.19, "RPBE": 1.03, "ωB97M-V": 0.23}], "agreement": {"margin": 0.03, "all methods but CCSD(T) on a cluster and RPBE": {"on_each_member's_sign": {"agree": 2, "disagree": 0}, "on_each_pair's_order": {"agree": 1, "disagree": 0}}, "all methods": {"on_each_member's_sign": {"agree": 2, "disagree": 0}, "on_each_pair's_order": {"agree": 1, "disagree": 0}}, "HSE06-D3(BJ) against r²SCAN+rVV10": {"on_each_member's_sign": {"agree": 2, "disagree": 0}, "on_each_pair's_order": {"agree": 1, "disagree": 0}, "mean_difference": 0.21, "mean_absolute_difference_as_percent_of_the_mean_size": 70.0, "mean_absolute_difference_in_changes_between_members_as_percent_of_their_mean_size": 4.0}, "rev-vdW-DF2 against r²SCAN+rVV10": {"on_each_member's_sign": {"agree": 2, "disagree": 0}, "on_each_pair's_order": {"agree": 1, "disagree": 0}, "mean_difference": 0.105, "mean_absolute_difference_as_percent_of_the_mean_size": 35.0, "mean_absolute_difference_in_changes_between_members_as_percent_of_their_mean_size": 14.0}, "ωB97M-V against r²SCAN+rVV10": {"on_each_member's_sign": {"agree": 2, "disagree": 0}, "on_each_pair's_order": {"agree": 1, "disagree": 0}, "mean_difference": 0.23, "mean_absolute_difference_as_percent_of_the_mean_size": 76.7, "mean_absolute_difference_in_changes_between_members_as_percent_of_their_mean_size": 20.0}, "CCSD(T) on a cluster against r²SCAN+rVV10": {"on_each_member's_sign": {"agree": 2, "disagree": 0}, "on_each_pair's_order": {"agree": 1, "disagree": 0}, "mean_difference": 0.295, "mean_absolute_difference_as_percent_of_the_mean_size": 98.3, "mean_absolute_difference_in_changes_between_members_as_percent_of_their_mean_size": 14.0}, "RPBE against r²SCAN+rVV10": {"on_each_member's_sign": {"agree": 2, "disagree": 0}, "on_each_pair's_order": {"agree": 1, "disagree": 0}, "mean_difference": 0.845, "mean_absolute_difference_as_percent_of_the_mean_size": 281.7, "mean_absolute_difference_in_changes_between_members_as_percent_of_their_mean_size": 54.0}}}, {"quantity": "the adsorption energy, in eV", "methods_and_checks": ["Plane-wave PAW DFT on slabs in the DFT code, with no zero-point terms. A learned potential proposed the structures, r²SCAN+rVV10 converged them, and any other method is a single point on those. This sort of step missed our check against measurements. Against 4 measured apparent activation energies, of silanes with silica's OH and of water with Al–CH₃, with zero-point terms added, r²SCAN+rVV10 was off by 0.27 eV on average (31% of their mean size), and too low in 2. On the same structures the error was 0.26 eV (30%) in HSE06-D3(BJ), 0.28 eV (33%) in rev-vdW-DF2, 0.48 eV (56%) in RPBE. Of 5 differences over 0.3 eV between those cases, r²SCAN+rVV10 had the right sign in 3, and was off by 0.45 eV (55%) on average. One reference was measured in supercritical CO₂, and one is our slope through two measured rates. No barrier of a metal precursor, or on a nitride, was checked. As a rough test of energies, one molecule's ligand exchanges in r²SCAN+rVV10 released this share of a whole cycle's measured heat, which includes the film's condensation: 72% for Al₂O₃. RPBE has no dispersion term, so can put a state that dispersion binds, as it does a large adsorbed molecule, far too high. The methods' agreement is therefore also counted without it. A value “on a cluster” is a hybrid's on the slab, corrected to the named method on a cluster that is cut from it, and so isn't independent of that hybrid's."], "members": [{"member": "none", "note": "Its own record lists a doubt.", "r²SCAN+rVV10": -0.75, "CCSD(T) on a cluster": -0.66, "HSE06-D3(BJ)": -0.71, "rev-vdW-DF2": -0.69, "RPBE": -0.33, "ωB97M-V": -0.66}, {"member": "one H₂O from the gas, which passes the proton on", "r²SCAN+rVV10": -1.25, "CCSD(T) on a cluster": -1.11, "HSE06-D3(BJ)": -1.18, "rev-vdW-DF2": -1.14, "RPBE": -0.55, "ωB97M-V": -1.12}], "agreement": {"margin": 0.03, "all methods but CCSD(T) on a cluster and RPBE": {"on_each_member's_sign": {"agree": 2, "disagree": 0}, "on_each_pair's_order": {"agree": 1, "disagree": 0}}, "all methods": {"on_each_member's_sign": {"agree": 2, "disagree": 0}, "on_each_pair's_order": {"agree": 1, "disagree": 0}}, "HSE06-D3(BJ) against r²SCAN+rVV10": {"on_each_member's_sign": {"agree": 2, "disagree": 0}, "on_each_pair's_order": {"agree": 1, "disagree": 0}, "mean_difference": 0.055, "mean_absolute_difference_as_percent_of_the_mean_size": 5.5, "mean_absolute_difference_in_changes_between_members_as_percent_of_their_mean_size": 6.0}, "rev-vdW-DF2 against r²SCAN+rVV10": {"on_each_member's_sign": {"agree": 2, "disagree": 0}, "on_each_pair's_order": {"agree": 1, "disagree": 0}, "mean_difference": 0.085, "mean_absolute_difference_as_percent_of_the_mean_size": 8.5, "mean_absolute_difference_in_changes_between_members_as_percent_of_their_mean_size": 10.0}, "ωB97M-V against r²SCAN+rVV10": {"on_each_member's_sign": {"agree": 2, "disagree": 0}, "on_each_pair's_order": {"agree": 1, "disagree": 0}, "mean_difference": 0.11, "mean_absolute_difference_as_percent_of_the_mean_size": 11.0, "mean_absolute_difference_in_changes_between_members_as_percent_of_their_mean_size": 8.0}, "CCSD(T) on a cluster against r²SCAN+rVV10": {"on_each_member's_sign": {"agree": 2, "disagree": 0}, "on_each_pair's_order": {"agree": 1, "disagree": 0}, "mean_difference": 0.115, "mean_absolute_difference_as_percent_of_the_mean_size": 11.5, "mean_absolute_difference_in_changes_between_members_as_percent_of_their_mean_size": 10.0}, "RPBE against r²SCAN+rVV10": {"on_each_member's_sign": {"agree": 2, "disagree": 0}, "on_each_pair's_order": {"agree": 1, "disagree": 0}, "mean_difference": 0.56, "mean_absolute_difference_as_percent_of_the_mean_size": 56.0, "mean_absolute_difference_in_changes_between_members_as_percent_of_their_mean_size": 56.0}}}, {"quantity": "the reaction energy, in eV", "methods_and_checks": ["Plane-wave PAW DFT on slabs in the DFT code, with no zero-point terms. A learned potential proposed the structures, r²SCAN+rVV10 converged them, and any other method is a single point on those. This sort of step missed our check against measurements. Against 4 measured apparent activation energies, of silanes with silica's OH and of water with Al–CH₃, with zero-point terms added, r²SCAN+rVV10 was off by 0.27 eV on average (31% of their mean size), and too low in 2. On the same structures the error was 0.26 eV (30%) in HSE06-D3(BJ), 0.28 eV (33%) in rev-vdW-DF2, 0.48 eV (56%) in RPBE. Of 5 differences over 0.3 eV between those cases, r²SCAN+rVV10 had the right sign in 3, and was off by 0.45 eV (55%) on average. One reference was measured in supercritical CO₂, and one is our slope through two measured rates. No barrier of a metal precursor, or on a nitride, was checked. As a rough test of energies, one molecule's ligand exchanges in r²SCAN+rVV10 released this share of a whole cycle's measured heat, which includes the film's condensation: 72% for Al₂O₃. RPBE has no dispersion term, so can put a state that dispersion binds, as it does a large adsorbed molecule, far too high. The methods' agreement is therefore also counted without it. A value “on a cluster” is a hybrid's on the slab, corrected to the named method on a cluster that is cut from it, and so isn't independent of that hybrid's."], "members": [{"member": "none", "note": "Its own record lists a doubt.", "r²SCAN+rVV10": -0.04, "HSE06-D3(BJ)": -0.03, "rev-vdW-DF2": -0.02, "RPBE": -0.16, "ωB97M-V": -0.02}, {"member": "one H₂O from the gas, which passes the proton on", "note": "In RPBE another of its products lies lower.", "r²SCAN+rVV10": -0.04, "HSE06-D3(BJ)": -0.04, "rev-vdW-DF2": -0.02, "RPBE": -0.17, "ωB97M-V": -0.02}], "agreement": {"margin": 0.03, "all methods but RPBE": {"on_each_member's_sign": {"agree": 0, "disagree": 0, "too_close_to_tell": 2}, "on_each_pair's_order": {"agree": 0, "disagree": 0, "too_close_to_tell": 1}}, "all methods": {"on_each_member's_sign": {"agree": 0, "disagree": 0, "too_close_to_tell": 2}, "on_each_pair's_order": {"agree": 0, "disagree": 0, "too_close_to_tell": 1}}, "HSE06-D3(BJ) against r²SCAN+rVV10": {"on_each_member's_sign": {"agree": 1, "disagree": 0, "too_close_to_tell": 1}, "on_each_pair's_order": {"agree": 0, "disagree": 0, "too_close_to_tell": 1}, "mean_difference": 0.005, "mean_absolute_difference_as_percent_of_the_mean_size": 12.5, "mean_absolute_difference_in_changes_between_members_as_percent_of_their_mean_size": null}, "rev-vdW-DF2 against r²SCAN+rVV10": {"on_each_member's_sign": {"agree": 0, "disagree": 0, "too_close_to_tell": 2}, "on_each_pair's_order": {"agree": 0, "disagree": 0, "too_close_to_tell": 1}, "mean_difference": 0.02, "mean_absolute_difference_as_percent_of_the_mean_size": 50.0, "mean_absolute_difference_in_changes_between_members_as_percent_of_their_mean_size": null}, "ωB97M-V against r²SCAN+rVV10": {"on_each_member's_sign": {"agree": 0, "disagree": 0, "too_close_to_tell": 2}, "on_each_pair's_order": {"agree": 0, "disagree": 0, "too_close_to_tell": 1}, "mean_difference": 0.02, "mean_absolute_difference_as_percent_of_the_mean_size": 50.0, "mean_absolute_difference_in_changes_between_members_as_percent_of_their_mean_size": null}, "RPBE against r²SCAN+rVV10": {"on_each_member's_sign": {"agree": 2, "disagree": 0}, "on_each_pair's_order": {"agree": 0, "disagree": 0, "too_close_to_tell": 1}, "mean_difference": -0.125, "mean_absolute_difference_as_percent_of_the_mean_size": 312.5, "mean_absolute_difference_in_changes_between_members_as_percent_of_their_mean_size": null}}}]}